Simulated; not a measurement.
{"formula": "CuAlCl4", "space_group": "P-42c", "property": "point defect", "of": {"defect": "Cl vacancy"}, "method": {"name": "HSE06 supercell at one k-point, with the atoms held where r²SCAN left them after a search in PBEsol, and corrected for its size", "program": "VASP 6.6.1, with our DFT code for the band gap and the permittivities, and pydefect 0.10.1 for the correction", "known_error": "Seven anion vacancies' levels were 0.5 eV from measured ones on average."}, "notes": ["Charges from +1 to −1 were calculated, in a supercell of 48 atoms whose images lie 10.9 Å apart. There, at one mean-value k-point, away from Γ, VASP relaxed seven defect structures with PBEsol, and then, with r²SCAN, the best at each charge that the defect held. A relaxation stops, often at its first step in the second functional, once it is predicted to gain under 4 meV more in the first or 8 meV in the second, and that gain is counted. One that runs out of steps may have up to 50 meV left. The size correction (after Kumagai and Oba) uses a static permittivity of 4.1 to 5.4 by axis.", "Only the nearest neighbours are listed, so longer bonds may be left out.", "The remaining notes are on the crystal's structure and ground state.", "r²SCAN puts Cu's and Ag's filled d levels too high, so such a compound's gap is typically 1 to 2 eV too narrow, and can close."], "caution": "Some of these results are doubtful; see the notes after them.", "values": {"host_band_gap_eV": 4.49, "stable_charges": [1, 0, -1], "transition_levels": [{"charges": "+1/0", "above_valence_band_eV": 1.96, "below_conduction_band_eV": 2.53}, {"charges": "0/-1", "above_valence_band_eV": 1.98, "below_conduction_band_eV": 2.51}]}, "structure": {"cell": {"a": 5.432, "c": 10.016}, "sites": [["Cu", "2e", 0, 0, 0], ["Al", "2b", 0.5, 0, 0.25], ["Cl", "8n", 0.2329, 0.2711, 0.6278]], "relaxed_in": "r²SCAN", "starting_structure": "a calculated one from the Materials Project"}, "ground_state": {"method": "r²SCAN", "program": "our DFT code", "energy_above_hull_meV_per_atom": 0, "magnetic_order": "none"}, "notes_on_the_results": {"notes": ["VASP then ran HSE06 on three of the defect's structures and on the perfect cell, with the atoms held. Those are the states that were stable in r²SCAN or might become so, and the hybrid hasn't tested any other charge. The valence-band top is the perfect cell's highest level, moved by r²SCAN's step from its k-point to the true top, and the gap of 4.5 eV is HSE06's by our DFT code.", "As the Fermi level rises through the gap, the defect's charge goes from +1 to 0, then −1. (+1/0) lies 1.96 eV above the valence-band top and 2.53 eV below the conduction-band bottom. (0/−1) lies 1.98 eV above the valence-band top and 2.51 eV below the conduction-band bottom.", "Counting from the valence-band top, the study from r²SCAN's energies, in the same gap, has (+1/0) at 1.98 eV; (0/−1) at 2.02 eV.", "At a charge of +1, one Al atom nearby moves 1.1 Å away from the site, and then has 3 Cl at 2.11 Å. At a charge of 0, with one unpaired electron and 67% of the atoms' spin on one Cu and one Al, its nearest Al (at first 2.16 Å away) moves about 0.15 Å inwards, and its nearest Cu (at first 2.33 Å away) moves about 0.5 Å inwards. At a charge of −1, one Cu atom nearby moves 1.4 Å towards the site, and then has 1 Al at 2.30 Å and 1 Cl at 2.33 Å.", "The charge 0 is stable by only 0.01 eV, which is within this method's error, so it may not be stable at all. HSE06 often makes so wide a gap too narrow, by a few tenths of an eV or, in the widest, by over 2 eV, so levels may lie further from one edge or both than is given, and one just inside the true gap may be missed."]}, "run_times": {"this_property": ["Our DFT code, r²SCAN single point (12 atoms, 36 k-points): 6 s on 4 vCPUs (Intel Xeon 6975P-C).", "Our DFT code, HSE06 single point with band energies (12 atoms, 18 k-points, bands at 1 k-point): 29 s on 16 vCPUs (AMD EPYC).", "Our DFT code, r²SCAN single point with band energies (12 atoms, 64 k-points, bands at 4 k-points): 13 s on 4 vCPUs (AMD EPYC).", "Our DFT code, r²SCAN DFPT Γ-point phonons, permittivity and Born charges with their ground state (12 atoms, 36 k-points, further k-points of its own for the field's response): 62 s on 4 vCPUs (Intel Xeon 6975P-C).", "pydefect, finite-size charge corrections, 8 runs: 2 to 3 s each on 4 vCPUs, summing to 17 s.", "Its runs, timed or not, include those on the perfect crystal, and the semilocal search for the defect's structures."]}}